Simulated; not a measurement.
{"formula": "ScMg4Cu5", "space_group": "P4/mmm", "property": "Bader charges", "method": {"name": "r²SCAN, with Bader's analysis of the density", "program": "our DFT code", "known_error": "In our tests on over 100 crystals, our DFT code's and VASP's mean charges of an element differed by 0.01 e in the median, and by about 0.3 e at most, in perchlorates, where our DFT code's match a calculation with all the electrons."}, "notes": ["A Bader charge is not an oxidation state: in a salt it's usually smaller, and in an alloy it also counts how the atoms share the space.", "Our own script averages the atoms' charges, and gives any maximum of the density on a bond between two like atoms of a non-metal or metalloid to those atoms.", "Electrons between the atoms, as in an electride, count as an atom's unless the density has a maximum there."], "values": {"mean_charges_e": {"Sc": 1.5, "Mg": 1.55, "Cu": -1.54}, "mean_basin_volumes_Å3": {"Sc": 11.3, "Mg": 5.9, "Cu": 24.2}}, "structure": {"cell": {"a": 3.143, "c": 15.789}, "sites": [["Sc", "1a", 0, 0, 0], ["Mg", "2g", 0, 0, 0.2051], ["Mg", "2g", 0, 0, 0.4024], ["Cu", "1d", 0.5, 0.5, 0.5], ["Cu", "2h", 0.5, 0.5, 0.1049], ["Cu", "2h", 0.5, 0.5, 0.306]], "relaxed_in": "r²SCAN", "starting_structure": "a calculated one from the Alexandria database"}, "ground_state": {"method": "r²SCAN", "program": "our DFT code", "energy_above_hull_meV_per_atom": 65, "magnetic_order": "none"}, "run_times": {"this_property": ["Our DFT code, r²SCAN single point with Bader charges (10 atoms, 576 k-points): 28 s on 4 vCPUs (AMD EPYC)."]}}